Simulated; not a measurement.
{"step": "CCC* → C2* + C*", "face": "ZrSi₂(021)", "about": "Part of a network of reactions for the thermal atomic layer deposition of ZrSi2 on itself. The slab was cut from the crystal at rev-vdW-DF2's lattice (a = 3.698, b = 14.789, c = 3.674 Å), and is 8.9 Å thick, with its lowest 56% of atoms held and Si outermost. In rev-vdW-DF2 it had the lowest surface energy, by only 2.8%, of 36 endings of 9 low-index faces that aren't polar, each in its smallest cell, at chemical potentials midway between those of the film's equilibria with its two neighbouring solids. In rev-vdW-DF2's tests of this slab with Cl, CO and an adatom, a finer k-mesh than the energies' moved an energy of adsorption by up to 0.02 eV (1.3%), a wider cell (where the site was the same) by 0.03 eV (2.3%), and more held layers by 0.10 eV (7.1%), where the percentages are of those energies' mean size. By rev-vdW-DF2's static energies this ending would take up more Si even at the film's Si-poor limit, so a lone fragment here binds to a face that would probably be partly covered.", "method": "Plane-wave PAW DFT in our DFT code. rev-vdW-DF2 made the structures and vibrations, from starts that learned potentials proposed, and r²SCAN+rVV10, optB88-vdW and RPBE are single points on those structures. optB88-vdW is close kin to rev-vdW-DF2, so their agreement shows little, and RPBE has no dispersion, so it binds large fragments too weakly. A star marks what is adsorbed. Each fragment is alone in its cell on a clean face, where a film that grows is crowded and rough. Energies are electronic, with no zero-point energy unless they say so. The slab is Zr18Si36, with its lowest 30 atoms held, in a cell of 0.92 nm² by 22.5 Å, with a dipole correction. Its k-mesh is 2×2 shifted for structures and 3×3 for energies, which are extrapolated from a Gaussian smearing of 0.2 eV. Each energy had a search for lower electronic states. rev-vdW-DF2's also tested for a magnet, and the other methods have spin only where it found one. Wavenumbers are with the slab held still, so by the reduced mass the stretch of a bond to one of its atoms is too low, by up to about half where that atom is much the lighter. Reactants and products are each at their lowest found, and apart, from runs that aren't among those timed here. Atoms count as bonded within 1.22 times the sum of their covalent radii plus 0.1 Å, and hollows of different stacking aren't told apart.", "search": "The learned potential PET-MAD began 18 scans and 40 guesses with the bonds half made, and refined the lowest, which it also tried at 24 other places. Another learned potential climbed from 32 copies of the lowest tops. DFT tried 2 of the lowest paths, and a lower one may exist. Moves between sites and conformers are taken to be faster than the step. One calculator jumped between all these structures, which is the likely cause of any warning on its trajectory's energy.", "known_errors": ["Against 15 barriers of small molecules on Ru, Rh, Ir and NiAl, derived from measurements (three are those of functionals that match molecular beams, one of them RPBE), the mean absolute error was 0.41 eV (46% of the mean size) in rev-vdW-DF2, 0.50 (55%) in r²SCAN+rVV10, 0.35 (39%) in optB88-vdW and 0.16 (18%) in RPBE. On average rev-vdW-DF2 put the 7 from the gas 0.56 eV (77%) too low, the 5 splittings on the surface 0.29 eV (31%) too low and the 3 recombinations 0.28 eV (22%) too high. In rev-vdW-DF2, 29 differences between them of over 0.2 eV (0.87 on average) were 58% off, and 86% had the right sign. So rev-vdW-DF2 missed our pass mark (0.2 eV and 25%, with differences under 50% off and 85% right in sign). RPBE met it. Trends between faces are barely tested. No measured case had a halogen, a precursor or a large ligand, or was on Mo or a silicide.", "No measured case had B, Si, P, a bare cluster or a C–C scission, and the error in an energy of formation grows with each atom.", "A random 162 steps were searched again on PET-MAD alone, about three times as hard and from another seed. In rev-vdW-DF2 its top was over 0.1 eV lower (about 14% of a typical barrier) in 24, and that much higher in 11. Only 10 of the lower ones were converged saddles that lead to the products, and those were at most 0.5 eV lower.", "As a test of the program alone, VASP made r²SCAN+rVV10 single points on the same structures for 1099 steps of smaller fragments without spin. Its barriers differed from our DFT code's by a mean 0.004 eV (0.6% of their mean size), and by at most 0.03."], "outcome": "The top is a saddle that was converged on DFT's forces, with a negative curvature along its mode. DFT relaxations from its two sides gave the structures before and after it. Those could stop at 0.05 eV/Å, so either may be a shelf and no true minimum.", "top_above_the_reactants_eV": {"rev-vdW-DF2": 1.38, "r²SCAN+rVV10": 1.51, "optB88-vdW": 1.35, "RPBE": 1.48, "range": "0.16 eV, 11% of their mean size (0.16 eV without RPBE)"}, "reaction_energy_eV": {"rev-vdW-DF2": -0.04, "r²SCAN+rVV10": -0.2, "optB88-vdW": -0.09, "RPBE": 0.04, "range": "0.24 eV, of values near zero (0.16 eV without RPBE)", "signs": "differ, but only by RPBE's"}, "rates": {"about": "By transition-state theory, at kT/h over the highest in free energy of the top and the two sides, with no tunnelling, diffusion or count of equivalent paths. Where two fragments meet, a constant is per site, and is to be multiplied by both coverages. The adsorbate's atoms vibrate harmonically on a rigid slab, with imaginary modes and those under 50 cm⁻¹ raised to that, which understates the entropy of what is loosely bound.", "°C": [200, 300, 400], "forward": {"rev-vdW-DF2_zero_point_change_to_the_top_eV": -0.08, "rev-vdW-DF2_prefactor_over_the_top_at_300_°C_per_s": "9.5e+12", "log10_rate_constant_per_s": {"rev-vdW-DF2": [-1.0, 1.5, 3.3], "r²SCAN+rVV10": [-2.3, 0.4, 2.3], "optB88-vdW": [-0.6, 1.8, 3.5], "RPBE": [-2.0, 0.7, 2.6], "range": [1.7, 1.4, 1.2], "range_without_RPBE": [1.7, 1.4, 1.2]}}, "backward": {"rev-vdW-DF2_zero_point_change_to_the_top_eV": -0.04, "rev-vdW-DF2_prefactor_over_the_top_at_300_°C_per_s": "6.4e+12", "log10_rate_constant_per_s": {"rev-vdW-DF2": [-2.0, 0.6, 2.4], "r²SCAN+rVV10": [-5.0, -1.9, 0.3], "optB88-vdW": [-2.1, 0.5, 2.4], "RPBE": [-2.2, 0.5, 2.3], "range": [3.0, 2.5, 2.1], "range_without_RPBE": [3.0, 2.5, 2.1]}}}, "in_rev-vdW-DF2": {"apart": {"CCC*": "C to 1 Si and 1 Zr; C to 1 Zr; C to 1 Si and 2 Zr", "C*": "C to 2 Si and 2 Zr", "C2*": "C to 1 Si and 2 Zr (×2)"}, "along_the_path": {"before": {"eV_against_the_top_on_the_structures_mesh": -0.45, "parting_C2–C3_Å": 1.44, "bonded": "C to 1 Si and 2 Zr; C to 1 Si and 1 Zr; C to 2 Si and 2 Zr"}, "top": {"eV_against_the_top_on_the_structures_mesh": 0.0, "parting_C2–C3_Å": 1.91, "bonded": "C to 1 Si and 2 Zr (×2); C to 2 Si and 2 Zr"}, "after": {"eV_against_the_top_on_the_structures_mesh": -0.47, "parting_C2–C3_Å": 2.71, "bonded": "C to 1 Si and 2 Zr (×2); C to 2 Si and 2 Zr"}}, "at_the_top": {"bonds_to_the_slab_Å": {"C1–Si(s)": [1.77], "C1–Zr(s)": [2.43, 2.43], "C2–Si(s)": [1.83], "C2–Zr(s)": [2.46, 2.68], "C3–Si(s)": [1.86, 1.93], "C3–Zr(s)": [2.3, 2.36]}, "own_bonds_Å": {"C1–C2": 1.32, "C2–C3": 1.91}, "bader_charge_e": -3.93, "bader_charges_e": {"C1": -1.27, "C2": -0.84, "C3": -1.83}, "work_function_eV": {"clean": 4.95, "with_it": 4.79}, "d_band_centre_of_the_bonded_atoms_when_clean_eV": 1.3, "largest_move_of_a_slab_atom_Å": 1.07, "wavenumbers_cm-1": "297i 266 310 324 386 440 677 712 1580", "structure_Å": "C1 0.00 0.00 0.27; C2 0.99 -0.85 0.45; C3 1.02 -2.75 0.30; Zr(s) 1.52 1.16 -1.24; Zr(s) -0.48 -1.82 -1.27; Si(s) -1.38 0.94 -0.31; Si(s) 2.56 -1.72 0.79; Zr(s) 2.46 -3.83 -1.14; Si(s) -0.03 -4.28 0.16"}}, "notes_on_the_results": {"doubts": ["The top moves an atom of the slab by 1.07 Å, so it doesn't simply lie on the face as that was cut."]}, "run_times": ["a search for a fragment's poses with the learned potential PET-MAD (57 atoms): 341 s on 16 vCPUs (AMD EPYC).", "a search for a step's saddles with the learned potential PET-MAD (57 atoms): 825 s on 16 vCPUs (AMD EPYC).", "rev-vdW-DF2 search for a saddle and its ends in our DFT code, with the learned potential PET-MAD choosing the steps (57 atoms): 308 s on 16 vCPUs (Intel Xeon).", "rev-vdW-DF2 relaxation of a slab in our DFT code (54 atoms): 18 s on 16 vCPUs (AMD EPYC).", "rev-vdW-DF2 single point on a slab in our DFT code, with a search for lower electronic states, 3 runs (54 to 57 atoms): 11 to 236 s each on 16 vCPUs (AMD EPYC, Intel Xeon).", "r²SCAN+rVV10 single point on a slab in our DFT code, with a search for lower electronic states, 2 runs (54 to 57 atoms): 40 to 74 s each on 16 vCPUs (AMD EPYC).", "optB88-vdW single point on a slab in our DFT code, with a search for lower electronic states, 2 runs (54 to 57 atoms): 44 to 50 s each on 16 vCPUs (Intel Xeon).", "RPBE single point on a slab in our DFT code, with a search for lower electronic states, 2 runs (54 to 57 atoms): 12 to 41 s each on 16 vCPUs (AMD EPYC, Intel Xeon).", "searches for saddles and their ends with a learned potential, and not DFT (57 atoms): 15 s on one shared H100.", "rev-vdW-DF2 force constants of an adsorbate by finite differences in our DFT code (57 atoms): 117 s on 16 vCPUs (AMD EPYC)."]}